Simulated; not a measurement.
{"formula": "Sr2BiV3O11", "space_group": "P-1", "property": "point defect", "of": {"defect": "O vacancy", "site": ["O", "2i", 0.4734, 0.6596, 0.4055]}, "method": {"name": "HSE06 supercell at one k-point, with the atoms held where r²SCAN left them after a search in PBEsol, and corrected for its size", "program": "VASP 6.6.1, with our DFT code for the band gap and the permittivities, and pydefect 0.10.1 for the correction", "known_error": "Seven anion vacancies' levels were 0.5 eV from measured ones on average."}, "notes": ["In such a compound of Bi and V, HSE06's gap may be too wide as well as too narrow, and the levels' depths err with it."], "caution": "Some of these results are doubtful; see the notes after them.", "values": {"host_band_gap_eV": 4.05, "stable_charges": [2, 1, 0], "further_charges_may_be_stable": true, "transition_levels": [{"charges": "+2/+1", "above_valence_band_eV": 2.38, "below_conduction_band_eV": 1.66}, {"charges": "+1/0", "above_valence_band_eV": null, "below_conduction_band_eV": null}]}, "structure": {"cell": {"a": 6.984, "b": 7.009, "c": 10.225, "alpha": 98.87, "beta": 95.76, "gamma": 92.54}, "sites": [["Sr", "2i", 0.147, 0.2543, 0.4761], ["Sr", "2i", 0.1583, 0.6079, 0.8646], ["Bi", "2i", 0.3468, 0.076, 0.1406], ["V", "2i", 0.1392, 0.1114, 0.8351], ["V", "2i", 0.3423, 0.7634, 0.5391], ["V", "2i", 0.3683, 0.5769, 0.237], ["O", "2i", 0.0451, 0.0578, 0.2327], ["O", "2i", 0.084, 0.2584, 0.9726], ["O", "2i", 0.1634, 0.4655, 0.2633], ["O", "2i", 0.1861, 0.9139, 0.489], ["O", "2i", 0.2002, 0.2576, 0.7301], ["O", "2i", 0.1998, 0.6041, 0.5986], ["O", "2i", 0.3276, 0.7493, 0.1375], ["O", "2i", 0.3285, 0.9719, 0.8927], ["O", "2i", 0.4686, 0.1264, 0.3506], ["O", "2i", 0.4734, 0.6596, 0.4055], ["O", "2i", 0.4926, 0.4026, 0.1561]], "relaxed_in": "r²SCAN", "starting_structure": "a calculated one from the Materials Project"}, "ground_state": {"method": "r²SCAN", "program": "our DFT code", "energy_above_hull_meV_per_atom": 0, "magnetic_order": "none"}, "notes_on_the_results": {"notes": ["Charges from +2 to 0 were calculated, in a supercell of 68 atoms whose images lie 9.7 Å apart. There, at one mean-value k-point, away from Γ, VASP relaxed nine defect structures with PBEsol, and then, with r²SCAN, the best at each charge that the defect held. A relaxation stops, often at its first step in the second functional, once it is predicted to gain under 4 meV more in the first or 8 meV in the second, and that gain is counted. One that runs out of steps may have up to 50 meV left. The size correction (after Kumagai and Oba) uses a static permittivity of 12.8 to 20.0 by axis. Of three sites it is on the one that is lowest at a charge of +2, by 1.25 and 1.35 eV in PBEsol. Its other charges were started only there, and on another site its levels may differ. Of the eleven sites that O has, only three were calculated.", "VASP then ran HSE06 on three of the defect's structures and on the perfect cell, with the atoms held. Those are the states that were stable in r²SCAN or might become so, and the hybrid hasn't tested any other charge. The valence-band top is the perfect cell's highest level, moved by r²SCAN's step from its k-point to the true top, and the gap of 4.0 eV is HSE06's by our DFT code. These values leave out spin–orbit coupling, which narrows the ground state's gap by 0.09 eV.", "As the Fermi level rises through the gap, the defect's charge goes from +2 to +1, then 0. (+2/+1) lies 2.38 eV above the valence-band top and 1.66 eV below the conduction-band bottom. (+1/0) isn't settled: at a charge of 0, a further electron may well be held like the one before it, but this method can't show by how much. It isn't known whether the defect can turn negative.", "Counting from the valence-band top, the study from r²SCAN's energies, in the same gap, has (+2/+1) at 2.67 eV; (+1/0) not settled.", "At a charge of +2, one O atom nearby moves 1.9 Å, to lie between two empty sites, and then has 2 V at 1.77 to 1.82 Å. At a charge of +1, with one unpaired electron and 86% of the atoms' spin on one V, one O atom nearby moves 2.1 Å, into the empty site (so that the vacancy is then on that atom's site), and then has 2 V at 1.76 to 1.86 Å.", "At a charge of +1, HSE06 leaves a force of 1.1 eV/Å, net of any in the perfect cell, on an atom, so that state might gain up to some tenths of an eV by relaxing.", "These further numbers aren't settled. By HSE06's own states, at +2, +1 and 0, (+1/0) lies 0.59 eV inside the conduction band.", "At a charge of +1 the vacancy has moved from the site that is named to a neighbouring one, which may be of another kind. Only the nearest neighbours are listed, so longer bonds may be left out.", "The remaining notes are on the crystal's structure and ground state.", "Without spin–orbit coupling, a wide gap in r²SCAN of an oxide of Bi is typically within about 10% of the measured edge of absorption."]}, "run_times": {"this_property": ["Our DFT code, r²SCAN single point (34 atoms, 24 k-points): 10 s on 16 vCPUs (AMD EPYC).", "Our DFT code, HSE06 single point with band energies (34 atoms, 12 k-points, bands at 2 k-points): 3.6 min on 16 vCPUs (AMD EPYC).", "Our DFT code, r²SCAN single point with band energies (34 atoms, 40 k-points, bands at 4 k-points): 15 s on 16 vCPUs (AMD EPYC).", "Our DFT code, r²SCAN DFPT Γ-point phonons, permittivity and Born charges with their ground state (34 atoms, 24 k-points, further k-points of its own for the field's response): 2.3 min on 16 vCPUs (Intel Xeon).", "pydefect, finite-size charge corrections, 10 runs: 2 to 3 s each on 4 vCPUs (AMD EPYC), summing to 28 s.", "Its runs, timed or not, include those on the perfect crystal, and the semilocal search for the defect's structures."]}}